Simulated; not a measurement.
{"formula": "HfTaCAs", "space_group": "P6_3mc", "property": "plasma frequency and Fermi velocity", "method": {"name": "r²SCAN", "program": "The DFT code and BoltzTraP2 26.3.1", "known_error": "In our tests on 28 metals, its plasma frequencies missed the measured ones by 13% in the median and were mostly too high, most of all in the magnets Fe and FeSn, at 1.7 and 2.6 times the measured."}, "notes": ["BoltzTraP2 interpolated the bands from 375 irreducible k-points. The sums over the Fermi surface are at 300 K, without spin–orbit coupling. The plasma frequency is Drude's, unscreened. All electrons are taken to have one mean free path λ, which isn't calculated. Correlations that make electrons heavier are left out."], "structure": {"cell": {"a": 3.365, "c": 12.13}, "sites": [["Hf", "2b", "1/3", "2/3", 0], ["Ta", "2b", "1/3", "2/3", 0.3057], ["C", "2a", 0, 0, 0.3995], ["As", "2b", "1/3", "2/3", 0.659]], "relaxed_in": "r²SCAN", "starting_structure": "a calculated one from the Open Quantum Materials Database"}, "values": {"plasma_frequency_eV": 2.81, "rms_fermi_velocity_1e5_m_per_s": 5.49, "resistivity_times_mean_free_path_1e-16_ohm_m2": 39.7, "lowest_plasma_frequency_eV": 2.71, "highest_plasma_frequency_eV": 2.86, "resistivity_times_mean_free_path_along_best_axis_1e-16_ohm_m2": 37.6, "resistivity_times_mean_free_path_along_worst_axis_1e-16_ohm_m2": 44.9}, "ground_state": {"method": "r²SCAN", "program": "dft", "energy_above_hull_meV_per_atom": 0, "magnetic_order": "none"}, "notes_on_the_results": {"notes": ["The plasma frequency is 2.86 eV in the ab plane and 2.71 along c, with a root mean square of 2.81. On their own k-mesh, these sums have 0.15 states per eV and atom at the Fermi level.", "The resistivity times λ is 37.6 × 10⁻¹⁶ Ω m² in the ab plane and 44.9 along c, with a harmonic mean of 39.7.", "The remaining notes are on the crystal's structure and ground state.", "Spin–orbit coupling takes the ground state's density of states at the Fermi level from 0.16 to 0.12 per eV per atom."]}, "run_times": {"this_property": ["r²SCAN single point with band energies, 2 runs (8 atoms, 576 k-points): 24 s (bands at 72 k-points) and 34 s (bands at 168 k-points) on 4 vCPUs (AMD EPYC).", "r²SCAN single point with band energies, 3 runs (8 atoms, 576 k-points): from 16 s (bands at 375 k-points) to 17 s (bands at 320 k-points) on 16 vCPUs (AMD EPYC), summing to 50 s.", "BoltzTraP2, band interpolation and Boltzmann transport, 3 runs (8 atoms): from 9 s (9 bands, 168 irreducible k-points) to 11 s (9 bands, 375 irreducible k-points) on 4 vCPUs (Intel Xeon), summing to 30 s.", "Together these used 19 vCPU-minutes."]}}